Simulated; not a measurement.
{"formula": "CuScSnS3", "space_group": "Cmc2_1", "property": "elastic stiffness", "method": {"name": "r²SCAN, from the stresses under strains of about 1% with the atoms relaxed, at 0 K", "program": "dft", "known_error": "In our tests of r²SCAN on semiconductors and insulators without moments, the bulk modulus was typically 6% from the measured one (167 crystals), and the shear modulus 4%, mostly too high (57)."}, "notes": ["The constants are the independent ones, in Voigt's notation, with x along a and y in the plane of a and b.", "The first three moduli are a polycrystal's, as Hill's means of Reuss's and Voigt's bounds, and they give the sound speeds and the Debye temperature. The hydrostatic bulk modulus is a single crystal's, in the limit of zero pressure. The minimum conductivity is Cahill's estimate of what vibrations alone would carry in the same solid fully disordered, at high temperature, and isn't the crystal's.", "An elastically stable crystal can still have unstable vibrations.", "The values leave out spin–orbit coupling.", "The remaining notes are on the crystal's structure and ground state.", "r²SCAN puts Cu's and Ag's filled d levels too high, so such a compound's gap is typically 0.6 to 1.1 eV too narrow, and can close."], "structure": {"cell": {"a": 3.803, "b": 13.062, "c": 9.856}, "sites": [["Cu", "4a", 0, 0.0407, 0], ["Sc", "4a", 0, 0.496, 0.2575], ["Sn", "4a", 0, 0.2287, 0.4345], ["S", "4a", 0, 0.1232, 0.2066], ["S", "4a", 0, 0.1411, 0.812], ["S", "4a", 0, 0.4361, 0.0056]], "relaxed_in": "r²SCAN", "starting_structure": "a calculated one, made by putting other elements into a structure from the Materials Project or the Crystallography Open Database and relaxing it with the learned potential PET-OMat"}, "values": {"bulk_modulus_GPa": 45.3, "shear_modulus_GPa": 31.5, "young_modulus_GPa": 76.7, "poisson_ratio": 0.22, "elastically_stable": true, "elastic_constants_GPa": {"C11": 118, "C12": 32.5, "C13": 15.1, "C22": 75.5, "C23": 11.6, "C33": 103, "C44": 20.1, "C55": 23.2, "C66": 44.9}, "density_g_per_cm3": 4.39, "hydrostatic_bulk_modulus_GPa": 44.3, "bulk_modulus_bounds_GPa": [44.3, 46.2], "shear_modulus_bounds_GPa": [29.5, 33.5], "universal_anisotropy_index": 0.72, "bulk_over_shear_modulus": 1.44, "young_moduli_along_x_y_z_GPa": [103, 66.0, 101], "linear_compressibilities_along_x_y_z_per_TPa": [4.69, 10.0, 7.85], "longitudinal_sound_speed_km_per_s": 4.46, "transverse_sound_speed_km_per_s": 2.68, "mean_sound_speed_km_per_s": 2.96, "debye_temperature_K": 323, "minimum_lattice_thermal_conductivity_W_per_m_K": 0.73}, "ground_state": {"method": "r²SCAN", "program": "dft", "energy_above_hull_meV_per_atom": 31, "magnetic_order": "none"}, "run_times": {"this_property": ["r²SCAN relaxation in a fixed cell for the elastic constants, 7 runs (12 atoms, 96 k-points): from 12 s (3 steps) to 32 s (8 steps) on 16 vCPUs (AMD EPYC), summing to 2.5 min."]}}